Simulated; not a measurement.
{"formula": "Sc2Co3Ir", "space_group": "R-3m", "property": "surface energy and work function", "of": {"face": "(0 1 -1 2)", "termination": "half a plane of Co, with Sc at 0.93 Å beneath it as cut"}, "method": {"name": "r²SCAN on a slab", "program": "dft", "known_error": "In our r²SCAN tests on four faces of Fe and Ni, work functions were 0.25 to 1.0 eV too low, and Fe's mean surface energy matched measurement; other magnets' are untested."}, "notes": ["The slab was started in the crystal's magnetic order, and no other was tried at the face.", "The surface stress is rough: in our test on one face of a metal, it went from 0.8 to 1.9 N/m with the mesh and the thickness.", "The moments are sizes, for each element's outermost atoms, however deep those lie. Each is within a sphere whose radius is about 0.4 of its atom's shortest bond, so a change in that bond at the face changes the value by that alone.", "The cut leaves half of one plane on each side, and a face that ends in a whole plane can have very different values.", "The slab is bare and stoichiometric. A learned potential (PET-OMat) chose its cut and starting positions, from which r²SCAN relaxed it. A reconstruction may have been missed, and no other thickness was tried.", "The values leave out spin–orbit coupling.", "The remaining notes are on the crystal's structure and ground state.", "r²SCAN puts the magnetic metals Cr, Fe and Co too low in energy beside many of their compounds, so one that has been made can seem unstable, most of all where that element is among its competing phases.", "r²SCAN can give a metal moments that are too large, or that the real one lacks, and can choose the wrong order."], "structure": {"cell": {"a": 4.797, "c": 13.105}, "sites": [["Sc", "6c", 0, 0, 0.382], ["Co", "9d", 0.5, 0, 0.5], ["Ir", "3a", 0, 0, 0]], "relaxed_in": "r²SCAN", "starting_structure": "a calculated one from the Alexandria database", "slab": {"atoms": 36, "thickness_A": 10.5, "surface_cell": {"a": 4.8, "b": 10.34, "gamma": 90.0}}}, "values": {"surface_energy_J_per_m2": 2.1, "work_function_eV": 3.82, "tensile_surface_stress_averaged_over_directions_N_per_m": 2.2, "outer_atoms_move_out_from_slab_middle_A": {"Co": -0.18}, "moment_within_spheres_of_topmost_atoms_μB": {"Co": 1.84}, "their_moment_within_spheres_in_the_crystal_μB": {"Co": 1.74}}, "ground_state": {"method": "r²SCAN", "program": "dft", "energy_above_hull_meV_per_atom": 18, "magnetic_order": "ferromagnetic"}, "notes_on_the_results": {"notes": ["The cut breaks 32.2 Sc–Co (2.85 to 3.14 Å), 8.1 Co–Co (2.40 Å), 8.1 Co–Ir (2.59 Å), 8.1 Sc–Ir (2.84 Å) and 8.1 Sc–Sc (3.05 Å) bonds per nm², for the two new faces together.", "Another cut of this face gives 2.13 J/m², as the mean of its two sides."]}, "run_times": {"this_property": ["The learned potential PET-OMat, first guess at the structure, which DFT may not use (6 atoms): 8 s on 4 vCPUs (AMD EPYC).", "The learned potential PET-OMat, screening and relaxations of candidate slabs, 4 runs (at most 96 atoms): from 30 s (1 face) to 3.0 min (12 faces) on 16 vCPUs (AMD EPYC), summing to 4.6 min.", "r²SCAN relaxation in a fixed cell, 7 runs (spin-polarised, cell with vacuum): from 30 s (18 atoms, 64 k-points, 5 steps) to 8.1 min (36 atoms, 35 k-points, 9 steps) on 16 vCPUs, summing to 24 min.", "r²SCAN single point, 13 runs (spin-polarised): from 55 s (6 atoms, 2,508 k-points) to 5.4 min (36 atoms, 72 k-points, cell with vacuum) on 16 vCPUs, summing to 38 min.", "Together these used 18 vCPU-hours.", "These runs were for 7 cuts of its faces together."]}}